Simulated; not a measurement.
{"series": "β-Hydride elimination from Et in ZrEtZ3, in the gas", "what_changes": "the ligand Z, which stays", "about": "These values are gathered from the members' own records, and the series may have further members that aren't given here. A pair of members is compared in the methods that have both. The methods disagree on it if two put it in opposite orders, each by more than any stated margin, and it's otherwise too close to tell if one is within that margin. Signs are counted likewise. A percentage is null where the mean size is within the margin. Agreement between methods doesn't show that they're right.", "quantities": [{"quantity": "the reaction's enthalpy at 298 K, in kJ/mol", "methods_and_checks": ["Single points, in Gaussian bases, on PBE0-D3(BJ) structures, with shared vibrational and spin–orbit terms. CCSD(T) is in a triple-zeta basis, with MP2's correction to quadruple zeta. A member may never have been made. The check that follows covers only the members that are marked as within it. On 16 measured enthalpies of reductive elimination (of H2, CH4, SiH4 or a halogen, mostly from groups 13 and 14), ωB97M-V is off by a mean of 11 kJ/mol (3.7%), and passes the marks that were set beforehand."], "members": [{"member": "ZrEt4 (Z = Et)", "ωB97M-V": 115.0, "PBE0-D3(BJ)": 127.8, "r²SCAN-D4": 122.5, "ωB97M(2)": 115.9, "CCSD(T)": 113.7}, {"member": "ZrEtCl3 (Z = Cl)", "ωB97M-V": 137.3, "PBE0-D3(BJ)": 155.5, "r²SCAN-D4": 150.2, "ωB97M(2)": 141.0, "CCSD(T)": 136.3}, {"member": "ZrEt(NMe2)3 (Z = NMe2, dimethylamido)", "ωB97M-V": 111.8, "PBE0-D3(BJ)": 128.0, "r²SCAN-D4": 120.1, "ωB97M(2)": 113.3, "CCSD(T)": 110.4}, {"member": "ZrEt(OMe)3 (Z = OMe, methoxo)", "ωB97M-V": 113.7, "PBE0-D3(BJ)": 130.4, "r²SCAN-D4": 124.8, "ωB97M(2)": 116.0, "CCSD(T)": 113.5}], "agreement": {"margin": 4.0, "all methods": {"on_each_member's_sign": {"agree": 4, "disagree": 0}, "on_each_pair's_order": {"agree": 3, "disagree": 0, "too_close_to_tell": 3}}, "PBE0-D3(BJ) against ωB97M-V": {"on_each_member's_sign": {"agree": 4, "disagree": 0}, "on_each_pair's_order": {"agree": 3, "disagree": 0, "too_close_to_tell": 3}, "mean_difference": 16.0, "mean_absolute_difference_as_percent_of_the_mean_size": 13.4, "mean_absolute_difference_in_changes_between_members_as_percent_of_their_mean_size": 21.5}, "r²SCAN-D4 against ωB97M-V": {"on_each_member's_sign": {"agree": 4, "disagree": 0}, "on_each_pair's_order": {"agree": 3, "disagree": 0, "too_close_to_tell": 3}, "mean_difference": 9.95, "mean_absolute_difference_as_percent_of_the_mean_size": 8.3, "mean_absolute_difference_in_changes_between_members_as_percent_of_their_mean_size": 24.4}, "ωB97M(2) against ωB97M-V": {"on_each_member's_sign": {"agree": 4, "disagree": 0}, "on_each_pair's_order": {"agree": 3, "disagree": 0, "too_close_to_tell": 3}, "mean_difference": 2.1, "mean_absolute_difference_as_percent_of_the_mean_size": 1.8, "mean_absolute_difference_in_changes_between_members_as_percent_of_their_mean_size": 11.8}, "CCSD(T) against ωB97M-V": {"on_each_member's_sign": {"agree": 4, "disagree": 0}, "on_each_pair's_order": {"agree": 3, "disagree": 0, "too_close_to_tell": 3}, "mean_difference": -0.975, "mean_absolute_difference_as_percent_of_the_mean_size": 0.8, "mean_absolute_difference_in_changes_between_members_as_percent_of_their_mean_size": 5.0}}}, {"quantity": "the saddle point's enthalpy over the separate reactants at 298 K, in kJ/mol", "methods_and_checks": ["Single points, in Gaussian bases, on PBE0-D3(BJ) structures, with shared vibrational and spin–orbit terms. CCSD(T) is in a triple-zeta basis, with MP2's correction to quadruple zeta. A member may never have been made. The check that follows covers only the members that are marked as within it. A check on 9 measured activation energies (of β-hydride elimination from alkyls of B, Al and Ga, and of the decay of SiH4, Si2H6 and GeH4) missed its marks, as only 5 gave a saddle in PBE0. With ωB97M-V added for such saddles, 9 of the same cases give one, and ωB97M-V is off by a mean of 10 kJ/mol (6.3%), and most on Si2H6, whose saddle lies under its products. Its changes between like molecules are 83% off, and too few are clear for a verdict."], "members": [{"member": "ZrEt4 (Z = Et)", "note": "PBE0-D3(BJ) gave no saddle here that could be followed down to both sides, so for this barrier the structures and vibrations of the saddle and the reactants are ωB97M-V's. In enthalpy the saddle lies below the separate products, so parting those takes more than this barrier.", "ωB97M-V": 88.9, "PBE0-D3(BJ)": 102.1, "r²SCAN-D4": 92.8, "ωB97M(2)": 89.6, "CCSD(T)": 89.7}, {"member": "ZrEtCl3 (Z = Cl)", "note": "In enthalpy the saddle lies below the separate products, so parting those takes more than this barrier.", "ωB97M-V": 117.4, "PBE0-D3(BJ)": 124.2, "r²SCAN-D4": 119.7, "ωB97M(2)": 120.5, "CCSD(T)": 118.6}, {"member": "ZrEt(NMe2)3 (Z = NMe2, dimethylamido)", "ωB97M-V": 135.9, "PBE0-D3(BJ)": 136.7, "r²SCAN-D4": 128.9, "ωB97M(2)": 137.9, "CCSD(T)": 135.8}, {"member": "ZrEt(OMe)3 (Z = OMe, methoxo)", "ωB97M-V": 135.8, "PBE0-D3(BJ)": 137.4, "r²SCAN-D4": 127.1, "ωB97M(2)": 139.0, "CCSD(T)": 138.2}], "agreement": {"margin": 4.0, "all methods": {"on_each_member's_sign": {"agree": 4, "disagree": 0}, "on_each_pair's_order": {"agree": 5, "disagree": 0, "too_close_to_tell": 1}}, "PBE0-D3(BJ) against ωB97M-V": {"on_each_member's_sign": {"agree": 4, "disagree": 0}, "on_each_pair's_order": {"agree": 5, "disagree": 0, "too_close_to_tell": 1}, "mean_difference": 5.6, "mean_absolute_difference_as_percent_of_the_mean_size": 4.7, "mean_absolute_difference_in_changes_between_members_as_percent_of_their_mean_size": 26.6}, "r²SCAN-D4 against ωB97M-V": {"on_each_member's_sign": {"agree": 4, "disagree": 0}, "on_each_pair's_order": {"agree": 5, "disagree": 0, "too_close_to_tell": 1}, "mean_difference": -2.38, "mean_absolute_difference_as_percent_of_the_mean_size": 4.6, "mean_absolute_difference_in_changes_between_members_as_percent_of_their_mean_size": 29.5}, "ωB97M(2) against ωB97M-V": {"on_each_member's_sign": {"agree": 4, "disagree": 0}, "on_each_pair's_order": {"agree": 5, "disagree": 0, "too_close_to_tell": 1}, "mean_difference": 2.25, "mean_absolute_difference_as_percent_of_the_mean_size": 1.9, "mean_absolute_difference_in_changes_between_members_as_percent_of_their_mean_size": 5.4}, "CCSD(T) against ωB97M-V": {"on_each_member's_sign": {"agree": 4, "disagree": 0}, "on_each_pair's_order": {"agree": 5, "disagree": 0, "too_close_to_tell": 1}, "mean_difference": 1.07, "mean_absolute_difference_as_percent_of_the_mean_size": 0.9, "mean_absolute_difference_in_changes_between_members_as_percent_of_their_mean_size": 5.0}}}]}